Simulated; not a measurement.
{"formula": "Sr2Ti2Sb2OF2", "space_group": "I4/mmm", "property": "a calculation that gave no result", "of": {"calculation": "a swap", "settings": {"elements": "metals"}}, "method": {"name": "a swap, for the crystal as relaxed in r²SCAN", "program": "dft"}, "notes": ["The remaining notes are on the crystal's structure and ground state.", "Without a U, r²SCAN can turn an insulating oxide or halide with moments into a metal.", "r²SCAN can give a metal moments that are too large, or that the real one lacks, and can choose the wrong order."], "caution": "Some of these results are doubtful; see the notes after them.", "structure": {"cell": {"a": 4.118, "c": 20.983}, "sites": [["Sr", "4e", 0, 0, 0.1838], ["Ti", "4c", 0, 0.5, 0], ["Sb", "4e", 0, 0, 0.4041], ["O", "2a", 0, 0, 0], ["F", "4d", 0, 0.5, 0.25]], "relaxed_in": "r²SCAN", "starting_structure": "a calculated one from the Materials Project"}, "ground_state": {"method": "r²SCAN", "program": "dft", "energy_above_hull_meV_per_atom": 0, "magnetic_order": "antiferromagnetic"}, "notes_on_the_results": {"notes": ["Those differ slightly, which adds to the error of any difference between the runs, and can by itself fail a check.", "It was stopped before it finished.", "The remaining notes are on the crystal's structure and ground state.", "In its magnetic order, a distortion strains the crystal by up to 0.6% and shifts atoms by up to 0.05 Å, which is averaged out in the structure that is given."]}, "run_times": {"this_calculation": ["The learned potential PET-OMat, relaxations of a supercell with an antisite pair, 2 runs (72 atoms): 80 s (14 defect positions) and 92 s (6 defect positions) on 16 vCPUs (AMD EPYC).", "r²SCAN relaxation in a fixed cell, 16 runs (72 atoms, 18 k-points, spin-polarised): from 3.5 min (5 steps) to 25 min (35 steps) on 16 vCPUs (AMD EPYC), summing to 2.7 h.", "r²SCAN relaxation in a fixed cell, with its SCF unconverged, 7 runs (72 atoms, 18 k-points, spin-polarised): from 34 min to 3.4 h (13 steps) on 16 vCPUs (AMD EPYC), summing to 10 h.", "r²SCAN relaxation in a fixed cell, 2 runs (72 atoms, 18 k-points, spin-polarised): 2.6 h (17 steps) and 4.3 h (27 steps) on 16 vCPUs (AMD EPYC).", "r²SCAN single point, 16 runs (spin-polarised): from 26 s (18 atoms, 72 k-points) to 4.7 min (72 atoms, 18 k-points) on 16 vCPUs (AMD EPYC), summing to 45 min.", "r²SCAN single point, 4 runs (72 atoms, 120 k-points, spin-polarised): 9.3 to 11 min each on 32 vCPUs (AMD EPYC), summing to 40 min.", "r²SCAN relaxation in a fixed cell, unfinished, 2 runs (72 atoms, 18 k-points, spin-polarised): 5.0 h each on 16 vCPUs (AMD EPYC).", "r²SCAN relaxation in a fixed cell, unfinished, 5 runs (72 atoms, 18 k-points, spin-polarised): 5.0 h each on 32 vCPUs (AMD EPYC), summing to 25 h.", "Together these used 1314 vCPU-hours."]}}